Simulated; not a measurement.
{"series": "Fe between the atoms in 3C-SiC, at each charge, as a scatterer of heat", "what_changes": "the charge", "about": "These values are gathered from the members' own records, and the series may have further members that aren't given here. A pair of members is compared in the methods that have both. The methods disagree on it if two put it in opposite orders, each by more than any stated margin, and it's otherwise too close to tell if one is within that margin. Signs are counted likewise. A percentage is null where the mean size is within the margin. Agreement between methods doesn't show that they're right.", "quantities": [{"quantity": "the thermal resistivity that 1e20 defects per cm³ add at 300 K, in m K/kW", "methods_and_checks": ["Each value is from VASP's force constants in that method, our T-matrix for one defect, and phono3py's Boltzmann equation, with our own sum over the three lowest branches. HSE06 and PBEsol take part of their force constants from r²SCAN, so the three aren't independent. Scattering by free carriers is left out, and for dopants that give them the measured added resistivity is typically four times r²SCAN's. For other impurities r²SCAN's is typically off by a factor of 1.6, either way. Both missed our pass mark of 1.5. Defects nearly always lower the conductivity, so the tally of signs says little here."], "members": [{"member": "a charge of +2", "r²SCAN": 2.22, "HSE06": 2.13, "PBEsol": 2.36}, {"member": "a charge of 0", "note": "It's rough in PBEsol, for a reason that its own record gives.", "r²SCAN": 3.76, "HSE06": 3.66, "PBEsol": 3.58}], "agreement": {"all methods": {"on_each_member's_sign": {"agree": 2, "disagree": 0}, "on_each_pair's_order": {"agree": 1, "disagree": 0}}, "HSE06 against r²SCAN": {"on_each_member's_sign": {"agree": 2, "disagree": 0}, "on_each_pair's_order": {"agree": 1, "disagree": 0}, "mean_difference": -0.095, "mean_absolute_difference_as_percent_of_the_mean_size": 3.2, "mean_absolute_difference_in_changes_between_members_as_percent_of_their_mean_size": 0.6}, "PBEsol against r²SCAN": {"on_each_member's_sign": {"agree": 2, "disagree": 0}, "on_each_pair's_order": {"agree": 1, "disagree": 0}, "mean_difference": -0.02, "mean_absolute_difference_as_percent_of_the_mean_size": 5.4, "mean_absolute_difference_in_changes_between_members_as_percent_of_their_mean_size": 20.8}}}, {"quantity": "the fall in the conductivity, as a mean over directions, at 300 K with 1e20 defects per cm³, in per cent", "methods_and_checks": ["Each value is from VASP's force constants in that method, our T-matrix for one defect, and phono3py's Boltzmann equation, with our own sum over the three lowest branches. HSE06 and PBEsol take part of their force constants from r²SCAN, so the three aren't independent. Scattering by free carriers is left out, and for dopants that give them the measured added resistivity is typically four times r²SCAN's. For other impurities r²SCAN's is typically off by a factor of 1.6, either way. Both missed our pass mark of 1.5. Defects nearly always lower the conductivity, so the tally of signs says little here."], "members": [{"member": "a charge of +2", "r²SCAN": 51.4, "HSE06": 52.4, "PBEsol": 52.2}, {"member": "a charge of 0", "note": "It's rough in PBEsol, for a reason that its own record gives.", "r²SCAN": 64.2, "HSE06": 65.4, "PBEsol": 62.4}], "agreement": {"margin": 1.0, "all methods": {"on_each_member's_sign": {"agree": 2, "disagree": 0}, "on_each_pair's_order": {"agree": 1, "disagree": 0}}, "HSE06 against r²SCAN": {"on_each_member's_sign": {"agree": 2, "disagree": 0}, "on_each_pair's_order": {"agree": 1, "disagree": 0}, "mean_difference": 1.1, "mean_absolute_difference_as_percent_of_the_mean_size": 1.9, "mean_absolute_difference_in_changes_between_members_as_percent_of_their_mean_size": 1.6}, "PBEsol against r²SCAN": {"on_each_member's_sign": {"agree": 2, "disagree": 0}, "on_each_pair's_order": {"agree": 1, "disagree": 0}, "mean_difference": -0.5, "mean_absolute_difference_as_percent_of_the_mean_size": 2.2, "mean_absolute_difference_in_changes_between_members_as_percent_of_their_mean_size": 20.3}}}]}